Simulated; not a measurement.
{"formula": "PtAs2", "space_group": "Pa-3", "property": "band gap under pressure", "method": {"name": "r²SCAN, from cells of slightly less and more volume with the shape and atoms relaxed, at 0 K", "program": "dft", "known_error": "In our tests of r²SCAN on nine mostly stiff crystals without moments, the gap's dE/d ln V was on average 1.0 eV from the measured one and its dE/dP 7 meV per GPa, though a soft crystal's error per GPa can be many times that."}, "notes": ["The slopes leave out spin–orbit coupling, which can change them."], "caution": "The crystal's structure or ground state is in some doubt; see the notes after the results.", "values": {"gap_slope_with_pressure_meV_per_GPa": 31.0, "gap_slope_with_log_volume_eV": -4.73, "least_direct_gap_slope_with_log_volume_eV": -6.11, "hydrostatic_bulk_modulus_GPa": 153}, "measured": ["The measured bulk modulus is 224 GPa, by x-ray diffraction under pressure, on a powder (Wang et al., arXiv:2406.17050, 2024).", "A bulk modulus that is fitted to volumes under pressure depends on how fast the fit lets it rise with pressure, and can be off by several per cent. At room temperature it also tends to lie below its value at 0 K.", "Measured: bulk modulus 224 GPa (cubic pyrite, powder, synchrotron X-ray diffraction in diamond anvil cell)."], "structure": {"cell": {"a": 6.009}, "sites": [["Pt", "4a", 0, 0, 0], ["As", "8c", 0.384, 0.384, 0.384]], "relaxed_in": "r²SCAN", "starting_structure": "a measured one from the Crystallography Open Database"}, "ground_state": {"method": "r²SCAN", "program": "dft", "energy_above_hull_meV_per_atom": 0, "band_gap_eV": 0.36, "band_gap_with_spin_orbit_eV": 0.38, "magnetic_order": "none"}, "notes_on_the_results": {"notes": ["With 1% less and more volume (steps of 0.01 in ln V), and the shape and atoms relaxed, the pressure changes by +1.56 and −1.49 GPa, which is a bulk modulus of 153 GPa.", "The r²SCAN gap changes by +49 meV when squeezed and by −46 meV when stretched, so dE/d ln V is −4.73 eV and dE/dP is 31.0 meV per GPa.", "The least direct gap changes by +63 meV when squeezed and by −60 meV when stretched, so its dE/d ln V is −6.11 eV and its dE/dP is 40.1 meV per GPa.", "The remaining notes are on the crystal's structure and ground state.", "In r²SCAN, a gap as narrow as this crystal's is often half the real one, or less."]}, "run_times": {"this_property": ["r²SCAN relaxation in a fixed cell, 3 runs (12 atoms, 250 k-points): from 5 s (3 steps) to 8 s (2 steps) on 16 vCPUs (AMD EPYC), summing to 19 s.", "r²SCAN single point with band energies, 3 runs (12 atoms, bands at 32 k-points): from 8 s (5×5×5 k-mesh) to 10 s (108 k-points) on 4 vCPUs (AMD EPYC), summing to 26 s.", "Together these used 6.8 vCPU-minutes."]}}